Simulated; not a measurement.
{"material": "amorphous Ti₀.₈Al₀.₂O₁.₆₃N₀.₁₈ on GaN", "family": "amorphous insulators on GaN and silicon carbide", "design": {"channel": "GaN", "host": "Ti", "guest": "Al", "share": 0.2, "nitrogen": 0.1}, "what": "one cell of amorphous Ti₀.₈Al₀.₂O₁.₆₃N₀.₁₈", "formula": "Al8Ti32N8O64", "method": "Quenched from the melt with the learned potential PET-MAD, which also gave the vibrations, and relaxed with its cell in r²SCAN (our DFT code). The gap with vibrations is from one snapshot, so its difference from the gap at rest is noisy. A gap is at Γ. It passes over one filled level for every 20 anions, and up to as many empty ones that are spread over fewer than ten atoms. The optical permittivity is from r²SCAN in VASP.", "check_against_measurements": {"summary": "Barriers for holes were compared with 18 photoemission values from three groups, mostly of simple oxides on GaN. A change of insulator within one group's values was 0.63 eV off, against 1.03 eV for predicting no change, but among the metal oxides alone it was hardly better than predicting no change. Barriers for electrons failed the same check (1.6 eV off, no better than no change), and oxynitrides, the interface's own dipole and the other properties are unchecked.", "properties": {"barrier for holes": {"bar": "missed, with an error in a change of 0.63 eV, where 0.5 was allowed and predicting no change gives 1.03", "least_change_taken_as_resolved": "0.65 eV"}}, "failed": {"barrier for electrons": "an error in a change of 1.63 eV, against a bar of 0.50 and 1.60 for predicting no change"}}, "known_limit": "Against 12 measured cases on GaN and SiC, ten of this method's conduction edges were within about 0.8 eV, as often high as low. MgO's was about 3 eV too low, and that of an oxide of Al and Ti 1.5 eV too high. So a change in the barrier for electrons between insulators was no better than predicting none.", "caveats": ["By our own rule, a cell is partly crystallised if its cations' strongest Bragg peak is over half a perfect crystal's. Glassy ones have 0.15 to 0.4 of it, and some lie between.", "The hybrid's gaps of these glasses can miss those of real films by about 2 eV either way. Silica's is 9.9 eV against a measured 8.9 (Afanas'ev and Stesmans, 2000), and MgO's barriers on GaN are 2.3 eV for holes and 0.1 for electrons, against a measured 1.2 and 2.8 (Supardan and colleagues, 2019)."], "quench_ps": 14.1, "partly_crystallised": false, "gap_ev": {"r2scan": 2.917, "hse06": 3.957, "dielectric_dependent_pbe0": 4.43, "dielectric_dependent_pbe0_with_vibrations": 4.137}, "cations": {"Al": {"anions_around": 4.375, "median_bond_angstrom": 1.812}, "Ti": {"anions_around": 5.25, "median_bond_angstrom": 1.938}}, "largest_force_left_ev_angstrom": 0.037, "structure_from_learned_potential": {"lattice_angstrom": [[11.289, 0.0, 0.0], [0.0, 11.289, 0.0], [0.0, 0.0, 11.289]], "sites_fractional": [["O", 0.4864, 0.2599, 0.116], ["Ti", 0.9999, 0.8035, 0.317], ["Ti", 0.7517, 0.2225, 0.2852], ["Al", 0.5015, 0.9127, 0.5291], ["Ti", 0.2964, 0.0729, 0.147], ["O", 0.1632, 0.8237, 0.0089], ["O", 0.9492, 0.1007, 0.0487], ["O", 0.1287, 0.8554, 0.6782], ["Ti", 0.0721, 0.5391, 0.7921], ["N", 0.4088, 0.8578, 0.6498], ["O", 0.0841, 0.6902, 0.8509], ["Ti", 0.2484, 0.3295, 0.7279], ["Ti", 0.3195, 0.0607, 0.8397], ["O", 0.2804, 0.6891, 0.5292], ["O", 0.0075, 0.413, 0.1512], ["O", 0.4976, 0.0618, 0.4948], ["O", 0.9015, 0.1586, 0.2711], ["O", 0.3165, 0.6654, 0.0122], ["O", 0.0288, 0.0724, 0.5917], ["Al", 0.2613, 0.8381, 0.5912], ["Ti", 0.1433, 0.6519, 0.032], ["Ti", 0.1214, 0.0654, 0.4566], ["Al", 0.8891, 0.1015, 0.6853], ["Ti", 0.662, 0.5777, 0.6333], ["O", 0.6191, 0.1237, 0.2617], ["O", 0.3277, 0.889, 0.864], ["Ti", 0.4845, 0.3466, 0.9781], ["N", 0.3312, 0.9104, 0.159], ["O", 0.1597, 0.2143, 0.4107], ["Ti", 0.6222, 0.0881, 0.809], ["O", 0.522, 0.5122, 0.2316], ["Ti", 0.4157, 0.6538, 0.4272], ["O", 0.09, 0.3504, 0.7623], ["O", 0.3598, 0.1088, 0.2893], ["O", 0.941, 0.6271, 0.3101], ["O", 0.5577, 0.5995, 0.4853], ["Ti", 0.9805, 0.5709, 0.4664], ["N", 0.1565, 0.5041, 0.9468], ["Ti", 0.0961, 0.8609, 0.8606], ["O", 0.8795, 0.4513, 0.4803], ["Ti", 0.3474, 0.5232, 0.215], ["O", 0.7876, 0.5241, 0.1151], ["Ti", 0.6298, 0.8994, 0.9853], ["Ti", 0.2129, 0.5369, 0.562], ["O", 0.4398, 0.8304, 0.4084], ["O", 0.6145, 0.4428, 0.0057], ["O", 0.6342, 0.9058, 0.8098], ["N", 0.0109, 0.9653, 0.3821], ["Ti", 0.9825, 0.0382, 0.2085], ["Ti", 0.1495, 0.3924, 0.0884], ["O", 0.7439, 0.2272, 0.1092], ["O", 0.47, 0.3008, 0.4145], ["O", 0.7275, 0.1175, 0.7018], ["O", 0.7355, 0.8269, 0.0742], ["O", 0.37, 0.4542, 0.046], ["Ti", 0.8724, 0.7661, 0.0121], ["O", 0.2384, 0.5169, 0.7345], ["O", 0.5736, 0.2186, 0.9162], ["O", 0.2559, 0.3662, 0.2279], ["O", 0.9807, 0.6598, 0.0826], ["O", 0.8294, 0.3252, 0.9161], ["O", 0.1411, 0.0705, 0.1817], ["N", 0.1207, 0.4843, 0.428], ["O", 0.3323, 0.1135, 0.9886], ["O", 0.9364, 0.8777, 0.1809], ["O", 0.6481, 0.4159, 0.5535], ["O", 0.1415, 0.0216, 0.874], ["Ti", 0.4927, 0.1486, 0.3685], ["Ti", 0.7862, 0.3299, 0.5327], ["Ti", 0.3432, 0.8237, 0.0142], ["N", 0.8713, 0.9245, 0.6699], ["O", 0.6844, 0.4945, 0.777], ["O", 0.3626, 0.6889, 0.2669], ["O", 0.4043, 0.6451, 0.8069], ["O", 0.5374, 0.0002, 0.0709], ["O", 0.9821, 0.7547, 0.4838], ["Al", 0.0601, 0.1339, 0.9422], ["Ti", 0.9943, 0.8945, 0.5745], ["Ti", 0.3037, 0.8443, 0.3056], ["Ti", 0.2286, 0.3619, 0.3933], ["O", 0.2694, 0.3713, 0.5699], ["O", 0.379, 0.3748, 0.84], ["O", 0.2584, 0.173, 0.7352], ["O", 0.0631, 0.5822, 0.621], ["N", 0.6897, 0.3802, 0.3059], ["O", 0.2346, 0.9379, 0.4675], ["O", 0.7194, 0.0627, 0.9533], ["O", 0.9202, 0.485, 0.8107], ["O", 0.4659, 0.0716, 0.7731], ["O", 0.945, 0.8706, 0.9118], ["Ti", 0.5992, 0.1491, 0.0789], ["Al", 0.8291, 0.1801, 0.9819], ["Al", 0.9345, 0.3224, 0.7928], ["Ti", 0.5574, 0.4355, 0.3976], ["O", 0.757, 0.2001, 0.451], ["O", 0.8018, 0.658, 0.9174], ["O", 0.1878, 0.5666, 0.1642], ["O", 0.1324, 0.2598, 0.9988], ["N", 0.3568, 0.5016, 0.3927], ["O", 0.1528, 0.7855, 0.2893], ["Ti", 0.7313, 0.8231, 0.6663], ["Al", 0.927, 0.5429, 0.1779], ["O", 0.945, 0.1583, 0.8319], ["O", 0.6008, 0.7074, 0.7106], ["Al", 0.6559, 0.4594, 0.1627], ["Ti", 0.7671, 0.4946, 0.9105], ["Ti", 0.4722, 0.7895, 0.7828], ["Ti", 0.324, 0.5322, 0.891], ["O", 0.5049, 0.7949, 0.9678], ["O", 0.8806, 0.2707, 0.6526], ["O", 0.7878, 0.6685, 0.6085], ["O", 0.6527, 0.8794, 0.5483]]}, "structure_after_r2scan": {"lattice_angstrom": [[11.517, 0.021, 0.144], [0.021, 11.377, -0.155], [0.144, -0.155, 11.009]], "sites_fractional": [["O", 0.4892, 0.2718, 0.1123], ["Ti", 0.9981, 0.7925, 0.3142], ["Ti", 0.7443, 0.2255, 0.2885], ["Al", 0.4982, 0.9102, 0.5221], ["Ti", 0.2831, 0.0716, 0.1606], ["O", 0.1618, 0.8281, 0.0216], ["O", 0.9513, 0.0992, 0.0481], ["O", 0.128, 0.8553, 0.6783], ["Ti", 0.08, 0.5371, 0.7939], ["N", 0.4034, 0.8585, 0.6449], ["O", 0.1025, 0.6874, 0.8551], ["Ti", 0.2506, 0.3255, 0.7262], ["Ti", 0.321, 0.0525, 0.8404], ["O", 0.277, 0.6877, 0.5266], ["O", 0.0042, 0.4147, 0.1513], ["O", 0.4863, 0.0578, 0.4899], ["O", 0.8848, 0.1396, 0.2739], ["O", 0.3135, 0.6729, 0.0094], ["O", 0.0352, 0.07, 0.5865], ["Al", 0.2583, 0.8376, 0.5887], ["Ti", 0.1464, 0.6549, 0.04], ["Ti", 0.1141, 0.0593, 0.4374], ["Al", 0.8912, 0.1045, 0.6782], ["Ti", 0.6647, 0.5842, 0.6361], ["O", 0.6116, 0.1343, 0.2638], ["O", 0.3116, 0.88, 0.8582], ["Ti", 0.4926, 0.3549, 0.9738], ["N", 0.3319, 0.914, 0.1722], ["O", 0.1315, 0.2166, 0.4057], ["Ti", 0.6271, 0.0909, 0.804], ["O", 0.5231, 0.511, 0.2424], ["Ti", 0.4151, 0.6499, 0.4276], ["O", 0.0954, 0.3462, 0.7651], ["O", 0.3487, 0.1376, 0.2922], ["O", 0.9359, 0.6234, 0.314], ["O", 0.5548, 0.5991, 0.49], ["Ti", 0.9841, 0.5689, 0.4709], ["N", 0.1639, 0.5021, 0.9492], ["Ti", 0.1072, 0.8586, 0.8618], ["O", 0.8823, 0.4524, 0.488], ["Ti", 0.3453, 0.5166, 0.218], ["O", 0.7877, 0.527, 0.1142], ["Ti", 0.6286, 0.9049, 0.9785], ["Ti", 0.2188, 0.5315, 0.5552], ["O", 0.4368, 0.8235, 0.4032], ["O", 0.6216, 0.4465, 0.0051], ["O", 0.6485, 0.914, 0.8038], ["N", 0.0005, 0.9526, 0.3858], ["Ti", 0.9711, 0.0287, 0.2059], ["Ti", 0.1457, 0.3923, 0.0892], ["O", 0.7451, 0.2273, 0.1096], ["O", 0.4819, 0.3029, 0.4346], ["O", 0.7316, 0.125, 0.6951], ["O", 0.7341, 0.8344, 0.0633], ["O", 0.3837, 0.469, 0.0444], ["Ti", 0.8773, 0.7721, 0.0156], ["O", 0.2433, 0.5095, 0.7294], ["O", 0.5761, 0.2238, 0.908], ["O", 0.2538, 0.3619, 0.2216], ["O", 0.984, 0.6587, 0.0837], ["O", 0.8347, 0.3268, 0.9185], ["O", 0.1316, 0.0613, 0.2148], ["N", 0.1188, 0.4809, 0.4227], ["O", 0.3266, 0.0957, 0.0002], ["O", 0.9285, 0.8686, 0.1782], ["O", 0.6527, 0.4224, 0.5597], ["O", 0.1425, 0.0206, 0.8728], ["Ti", 0.4851, 0.1559, 0.372], ["Ti", 0.7889, 0.3351, 0.5419], ["Ti", 0.3351, 0.8299, 0.0165], ["N", 0.8671, 0.9307, 0.6581], ["O", 0.6968, 0.5035, 0.7783], ["O", 0.3581, 0.6795, 0.2657], ["O", 0.4017, 0.6436, 0.7974], ["O", 0.5436, 0.0101, 0.0718], ["O", 0.9942, 0.7492, 0.4852], ["Al", 0.0606, 0.1339, 0.9379], ["Ti", 0.9964, 0.8947, 0.5711], ["Ti", 0.2961, 0.8333, 0.3099], ["Ti", 0.2136, 0.35, 0.3891], ["O", 0.2611, 0.3592, 0.5614], ["O", 0.3808, 0.376, 0.8382], ["O", 0.2698, 0.1714, 0.7412], ["O", 0.0698, 0.5794, 0.6232], ["N", 0.6921, 0.3844, 0.3066], ["O", 0.2287, 0.9301, 0.4587], ["O", 0.7208, 0.0706, 0.9477], ["O", 0.9302, 0.4847, 0.8162], ["O", 0.4698, 0.0555, 0.7876], ["O", 0.955, 0.8652, 0.9096], ["Ti", 0.6007, 0.1575, 0.0753], ["Al", 0.8337, 0.1804, 0.979], ["Al", 0.9417, 0.3232, 0.7946], ["Ti", 0.561, 0.4375, 0.4051], ["O", 0.7578, 0.2075, 0.4557], ["O", 0.8127, 0.6586, 0.9214], ["O", 0.192, 0.5605, 0.1665], ["O", 0.1336, 0.2544, 0.0015], ["N", 0.3527, 0.4982, 0.4009], ["O", 0.1474, 0.777, 0.2748], ["Ti", 0.7283, 0.8316, 0.6584], ["Al", 0.9242, 0.5439, 0.1755], ["O", 0.9461, 0.1577, 0.8307], ["O", 0.6013, 0.7157, 0.7139], ["Al", 0.6563, 0.4652, 0.1653], ["Ti", 0.777, 0.4983, 0.9149], ["Ti", 0.4632, 0.7867, 0.7778], ["Ti", 0.3256, 0.5322, 0.89], ["O", 0.4968, 0.8117, 0.9579], ["O", 0.8889, 0.2709, 0.6523], ["O", 0.7851, 0.6761, 0.6018], ["O", 0.6468, 0.8821, 0.5406]]}, "run_times": ["r²SCAN and HSE06 on the channel's crystal in our DFT code (4 atoms): 11 s on 16 vCPUs (Intel Xeon).", "melt, quench and vibrations of the glass with PET-MAD, 6 runs (112 atoms): 1,138 to 1,196 s each on 4 vCPUs (Intel Xeon).", "r²SCAN relaxation of the glass in our DFT code, 6 runs (112 atoms): 337 to 763 s each on 16 vCPUs (AMD EPYC, Intel Xeon).", "levels of the glass in our DFT code, once with HSE06 and twice with dielectric-dependent PBE0, 6 runs (112 atoms): 339 to 1,018 s each on 16 vCPUs (AMD EPYC).", "melt and quench of the insulator on the channel with PET-MAD, 10 runs (289 atoms): 732 to 1,384 s each on 16 vCPUs (AMD EPYC, Intel Xeon).", "r²SCAN relaxation of the stack in our DFT code, 10 runs (379 atoms): 357 to 1,357 s each on 16 vCPUs (AMD EPYC, Intel Xeon)."]}